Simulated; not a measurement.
{"property": "adsorption energy", "adsorbate": "W(NtBu)2(NMe2)2", "adsorbate_name": "bis(tert-butylimido)bis(dimethylamido)tungsten", "adsorbate_formula": "C12H30N4W", "surface": "a free monolayer of WS₂", "series": ["Adsorption of compounds of W on a free monolayer of WS₂, changing the ligands", "Adsorption of W(NtBu)2(NMe2)2 on layered materials, changing the material"], "definition": "The energy of the slab with one adsorbate, less those of the relaxed clean slab and the free adsorbate, so that a negative one means binding. It has no zero-point, thermal or spin–orbit term.", "method": "Plane-wave PAW DFT, with a dipole correction and Gaussian smearing of 0.01 eV, extrapolated to none. r²SCAN+rVV10 relaxed the slabs at a cutoff of 570 eV with a shifted 2×2 mesh. rev-vdW-DF2, RPBE-D3, HSE06-D3 and ωB97M-V are self-consistent single points on those structures, at 510 eV (570 for ωB97M-V). D3 is the dftd3 library's, with zero damping for RPBE and Becke–Johnson damping for HSE06. The free adsorbate is in a box, at Γ, relaxed from a conformer that the learned potential OrbMol chose. The DFT code's cutoffs are the middle of a smooth edge, and its single points have its search for lower electronic states. The slab's runs have no spin, and that with the adsorbate was tested for a magnetic state.", "slab": "The sheet has the bulk crystal's lattice, and one atom is held so that it can't drift. Its cell has 32 S and 16 W, and one adsorbate on one side, which is 0.72 per nm².", "search": "The learned potential PET-MAD with D3 and another learned potential proposed poses from 240 starts and 48 further moves. DFT took a few steps in 10 trials, and went on to relax 4. The search was for the whole molecule, and didn't look for its reactions, whose products may lie much lower. Starts were put in contact, so a barrier may lie between the gas and a structure here.", "known_errors": "Against 9 measured energies of hydrocarbons, N₂ and CO on graphite or graphene, r²SCAN+rVV10 passed our check. It missed them by 0.01 eV on average (3% of their mean), and changes between like cases by 0.02 eV (7%). The other methods' errors in the energies were 6% in rev-vdW-DF2 and 6% in RPBE-D3. None of those adsorbates had W, so this case counts as unchecked. In 76 adsorptions of molecules on silicon and, less often, its oxide and nitride, mostly weak ones, the mean differences from our values corrected to CCSD(T) were 8% (0.05 eV) for r²SCAN+rVV10, 10% for rev-vdW-DF2, 12% for ωB97M-V, 15% for RPBE-D3 and 17% for HSE06-D3. In 70 random cases, two searches that were at least as thorough as this one differed by over 0.05 eV in five (by up to 1.2 eV, or about 50%), and in a sixth only one of them found a minimum with the molecule whole. So a lower structure is missed in a few per cent or more. In 25 cases, 1.3 to 2 times the area moved the energy by 0.02 eV on average (1%), and 0.19 at most. In 27 cases on nine crystalline faces, a slab half as thick again moved it by 0.01 eV on average (1%) and 0.08 at most, but on rutile TiO₂(110) the thickness moved it by up to 0.3 eV (12%).", "adsorption_energy_eV": {"r²SCAN+rVV10": -0.84, "rev-vdW-DF2": -0.8, "RPBE-D3": -0.99, "HSE06-D3": -1.28, "ωB97M-V": -1.03}, "agreement": "The 5 functionals agree on the sign. They span 0.48 eV, or 57% of r²SCAN+rVV10's value.", "log10_of_the_desorption_rate_per_s": {"about": "Only an estimate, which takes the binding energy for the barrier. Its prefactor of 1e16 per second is assumed, and could be off by two or three powers of ten. Each 0.1 eV of error in the energy is about another, and r²SCAN+rVV10 mostly binds too strongly, so the true rate is probably higher, and may lie outside the range. A reaction may come first.", "150 °C": {"r²SCAN+rVV10": 6, "range_over_the_functionals": [1, 6]}, "300 °C": {"r²SCAN+rVV10": 9, "range_over_the_functionals": [5, 9]}}, "in_r²SCAN+rVV10": {"geometry": {"about": "A bond here is a distance within 0.4 Å of the sum of two covalent radii, or 0.3 Å with H.", "binding": "No atom of it is within bonding distance of the surface, and it has no ordinary hydrogen bond.", "pair_that_comes_nearest_to_a_bond_ang": {"adsorbate H to surface S": 2.87}, "height_of_its_lowest_C_over_the_outermost_S_ang": 3.33, "its_most_changed_bonds_free_and_adsorbed_ang": {"C–H": [[1.088, 1.099], [1.099, 1.088], [1.092, 1.094], [1.092, 1.094]]}, "largest_move_in_the_slab_but_for_H_ang": {"S": 0.01}, "shortest_distance_to_its_periodic_images_ang": 3.97}, "parts_of_the_energy_eV": {"straining_the_slab": 0.0, "straining_the_adsorbate": 0.01, "between_its_periodic_images_without_the_slab": -0.03, "joining_the_two_in_those_shapes": -0.82}, "rVV10's_term_within_the_whole_eV": -0.72, "bader_charges_e": {"net_on_the_adsorbate's_atoms": 0.01}, "dipole_of_the_free_adsorbate_debye": 0.48, "shift_of_the_vacuum_level_on_adsorption_eV": -0.2, "structure": {"about": "In Å, from the slab's nearest atom, with z along the outward normal.", "cell_ang": [[12.682, 0.0, 0.0], [-6.341, 10.983, 0.0], [0.0, 0.0, 27.0]], "adsorbate": ["W -0.02 -2.11 4.98", "C 3.26 0.15 5.44", "C 2.55 -0.41 4.20", "C 3.54 -1.22 3.35", "C 1.96 0.74 3.38", "N 1.51 -1.30 4.63", "H 3.69 -0.67 6.03", "H 2.56 0.69 6.06", "H 4.07 0.82 5.14", "H 3.03 -1.66 2.49", "H 4.35 -0.58 2.98", "H 3.98 -2.02 3.94", "H 1.27 1.32 3.99", "H 1.41 0.35 2.52", "H 2.75 1.40 3.01", "C -1.93 0.76 3.34", "C -2.55 -0.35 4.18", "C -3.22 0.26 5.42", "C -3.58 -1.13 3.36", "N -1.53 -1.27 4.61", "H -1.21 1.33 3.93", "H -1.40 0.34 2.48", "H -2.70 1.45 2.97", "H -3.67 -0.53 6.03", "H -2.48 0.79 6.03", "H -4.00 0.96 5.13", "H -3.10 -1.61 2.51", "H -4.37 -0.47 2.99", "H -4.04 -1.91 3.98", "C 1.16 -4.49 3.54", "N -0.04 -3.78 3.95", "C -1.24 -4.46 3.51", "H 1.21 -4.57 2.44", "H 2.05 -3.97 3.88", "H 1.17 -5.51 3.94", "H -1.26 -4.56 2.42", "H -2.13 -3.90 3.82", "H -1.30 -5.47 3.93", "C 1.15 -2.61 7.73", "N -0.04 -2.46 6.91", "C -1.25 -2.62 7.70", "H 2.05 -2.45 7.13", "H 1.21 -3.62 8.17", "H 1.15 -1.89 8.56", "H -1.27 -1.89 8.53", "H -1.30 -3.62 8.14", "H -2.13 -2.46 7.08"], "nearest_atoms_of_the_slab": ["S 0.00 0.00 0.00", "S 0.00 -5.50 0.00", "S -3.17 0.01 0.00", "S 3.17 0.01 0.00", "S -1.58 -2.74 0.01", "S 1.58 -2.74 0.01", "S -4.76 -2.74 0.01", "S 4.75 -2.74 0.01", "S -3.17 -5.49 0.01", "S 3.17 -5.49 0.01", "S -1.59 2.75 0.01", "S 1.58 2.75 0.01", "S -6.34 0.00 0.01", "S -4.76 2.75 0.01", "S 4.76 2.75 0.01"]}}, "orbital_levels_from_the_vacuum_eV": {"about": "A thin slab's edges differ from a thick crystal's, and may be those of either face. An empty level within 1.2 eV of the vacuum is left out.", "r²SCAN+rVV10": {"clean_slab_over_the_whole_zone": {"highest_filled": -5.95, "lowest_empty": -3.98}, "free_adsorbate": {"highest_filled": -4.67}, "clean_slab_on_the_mesh": {"highest_filled": -6.01, "lowest_empty": -3.9}, "with_the_adsorbate_on_the_mesh": {"highest_filled": -4.66, "lowest_empty": -3.7, "shares_of_those_on_the_adsorbate": [0.99, 0.0]}}, "HSE06": {"clean_slab_over_the_whole_zone": {"highest_filled": -6.12, "lowest_empty": -3.79}, "free_adsorbate": {"highest_filled": -5.24}, "clean_slab_on_the_mesh": {"highest_filled": -6.19, "lowest_empty": -3.69}, "with_the_adsorbate_on_the_mesh": {"highest_filled": -5.21, "lowest_empty": -3.56, "shares_of_those_on_the_adsorbate": [0.99, 0.0]}}}, "runs_below": "They are those on the slab with its adsorbate, and any that ran out of memory. The references' had like inputs, and are left out with their warnings. The first steps were stopped after six on purpose, which the DFT code can call a failure.", "run_times": ["relaxations with a learned potential, and not DFT (95 atoms): 85 s on one shared H100.", "search for poses with the learned potential PET-MAD-S 1.6.0 and D3 (95 atoms): 1,163 s on 16 vCPUs (Intel Xeon).", "r²SCAN+rVV10 first steps from several poses in the DFT code, 3 runs (95 atoms): 362 to 846 s each on 8 vCPUs (AMD EPYC, Intel Xeon).", "r²SCAN+rVV10 relaxation, 4 runs (95 atoms): 143 to 1,396 s each on 8 vCPUs (AMD EPYC, Intel Xeon).", "r²SCAN+rVV10 single point, 2 runs (95 atoms): 547 to 1,091 s each on 8 vCPUs (AMD EPYC, Intel Xeon).", "rev-vdW-DF2 and RPBE single points (95 atoms): 149 s on 8 vCPUs (Intel Xeon).", "run in the DFT code that needed more memory, 2 runs: 1,149 to 1,509 s each on 8 vCPUs (Intel Xeon).", "HSE06 single point (95 atoms): 805 s on 16 vCPUs (Intel Xeon).", "ωB97M-V single point (95 atoms): 2,790 s on 16 vCPUs (AMD EPYC)."]}